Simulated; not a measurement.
{"step": "cyclo[CH(O)CH2CHCHCHCH]* + O* → cyclo[CH(O)CHCHCHCHCH]* + OH*", "face": "Rh(111)", "about": "Part of a network of reactions for the thermal atomic layer deposition of Rh on itself. The slab was cut from the crystal at rev-vdW-DF2's lattice (a = 3.811 Å), and is 6.6 Å thick, with its lowest 50% of atoms held. In rev-vdW-DF2's tests of this slab with Cl, CO and an adatom, a finer k-mesh than the energies' moved an energy of adsorption by up to 0.01 eV (0.6%), a wider cell (where the site was the same) by 0.04 eV (2.1%), and more held layers by 0.06 eV (3.0%), where the percentages are of those energies' mean size. The clean slab has no moment in rev-vdW-DF2, but r²SCAN+rVV10 has a magnetic state that is 3 meV an atom lower, which isn't used.", "method": "Plane-wave PAW DFT in our DFT code. rev-vdW-DF2 made the structures and vibrations, from starts that learned potentials proposed, and r²SCAN+rVV10, optB88-vdW and RPBE are single points on those structures. optB88-vdW is close kin to rev-vdW-DF2, so their agreement shows little, and RPBE has no dispersion, so it binds large fragments too weakly. A star marks what is adsorbed. Each fragment is alone in its cell on a clean face, where a film that grows is crowded and rough. Energies are electronic, with no zero-point energy unless they say so. The slab is Rh64, with its lowest 32 atoms held, in a cell of 1.01 nm² by 25 Å, with a dipole correction. Its k-mesh is 2×2 shifted for structures and 3×3 shifted for energies, which are extrapolated from a Gaussian smearing of 0.2 eV. Each energy had a search for lower electronic states. rev-vdW-DF2's also tested for a magnet, and the other methods have spin only where it found one. Wavenumbers are with the slab held still, so by the reduced mass the stretch of a bond to one of its atoms is too low, by up to about half where that atom is much the lighter. Reactants and products are each at their lowest found, and apart, from runs that aren't among those timed here. Atoms count as bonded within 1.22 times the sum of their covalent radii plus 0.1 Å, and hollows of different stacking aren't told apart.", "search": "The learned potential PET-MAD began 18 scans and 40 guesses with the bonds half made, and refined the lowest, which it also tried at 24 other places. Another learned potential climbed from 32 copies of the lowest tops. DFT tried 4 of the lowest paths, and a lower one may exist. Moves between sites and conformers are taken to be faster than the step. One calculator jumped between all these structures, which is the likely cause of any warning on its trajectory's energy.", "known_errors": ["Against 15 barriers of small molecules on Ru, Rh, Ir and NiAl, derived from measurements (three are those of functionals that match molecular beams, one of them RPBE), the mean absolute error was 0.41 eV (46% of the mean size) in rev-vdW-DF2, 0.50 (55%) in r²SCAN+rVV10, 0.35 (39%) in optB88-vdW and 0.16 (18%) in RPBE. On average rev-vdW-DF2 put the 7 from the gas 0.56 eV (77%) too low, the 5 splittings on the surface 0.29 eV (31%) too low and the 3 recombinations 0.28 eV (22%) too high. In rev-vdW-DF2, 29 differences between them of over 0.2 eV (0.87 on average) were 58% off, and 86% had the right sign. So rev-vdW-DF2 missed our pass mark (0.2 eV and 25%, with differences under 50% off and 85% right in sign). RPBE met it. Trends between faces are barely tested. No measured case had a halogen, a precursor or a large ligand, or was on Mo or a silicide.", "A random 162 steps were searched again on PET-MAD alone, about three times as hard and from another seed. In rev-vdW-DF2 its top was over 0.1 eV lower (about 14% of a typical barrier) in 24, and that much higher in 11. Only 10 of the lower ones were converged saddles that lead to the products, and those were at most 0.5 eV lower.", "As a test of the program alone, VASP made r²SCAN+rVV10 single points on the same structures for 1099 steps of smaller fragments without spin. Its barriers differed from our DFT code's by a mean 0.004 eV (0.6% of their mean size), and by at most 0.03."], "outcome": "The top is a saddle that was converged on DFT's forces, with a negative curvature along its mode. DFT relaxations from its two sides gave the structures before and after it. Those could stop at 0.05 eV/Å, so either may be a shelf and no true minimum.", "top_above_the_reactants_eV": {"rev-vdW-DF2": 1.28, "r²SCAN+rVV10": 1.38, "optB88-vdW": 1.29, "RPBE": 1.36, "range": "0.10 eV, 8% of their mean size (0.10 eV without RPBE)"}, "reaction_energy_eV": {"rev-vdW-DF2": -0.23, "r²SCAN+rVV10": -0.29, "optB88-vdW": -0.18, "RPBE": -0.1, "range": "0.19 eV, 95% of their mean size (0.11 eV without RPBE)", "signs": "agree"}, "rates": {"about": "By transition-state theory, at kT/h over the highest in free energy of the top and the two sides, with no tunnelling, diffusion or count of equivalent paths. Where two fragments meet, a constant is per site, and is to be multiplied by both coverages. The adsorbate's atoms vibrate harmonically on a rigid slab, with imaginary modes and those under 50 cm⁻¹ raised to that, which understates the entropy of what is loosely bound.", "°C": [200, 300, 400], "forward": {"rev-vdW-DF2_zero_point_change_to_the_top_eV": -0.17, "rev-vdW-DF2_prefactor_over_the_top_at_300_°C_per_s": "1.4e+13", "log10_rate_constant_per_s": {"rev-vdW-DF2": [1.3, 3.4, 4.9], "r²SCAN+rVV10": [0.2, 2.5, 4.1], "optB88-vdW": [1.1, 3.3, 4.8], "RPBE": [0.4, 2.7, 4.3], "range": [1.1, 0.9, 0.8], "range_without_RPBE": [1.1, 0.9, 0.8]}}, "backward": {"rev-vdW-DF2_zero_point_change_to_the_top_eV": -0.11, "rev-vdW-DF2_prefactor_over_the_top_at_300_°C_per_s": "4.9e+12", "log10_rate_constant_per_s": {"rev-vdW-DF2": [-2.3, 0.3, 2.2], "r²SCAN+rVV10": [-4.0, -1.1, 1.0], "optB88-vdW": [-1.8, 0.7, 2.5], "RPBE": [-1.7, 0.8, 2.6], "range": [2.3, 1.9, 1.6], "range_without_RPBE": [2.2, 1.8, 1.5]}}}, "in_rev-vdW-DF2": {"apart": {"cyclo[CH(O)CH2CHCHCHCH]*": "O to 2 Rh; C to 1 Rh (×4)", "O*": "O to 3 Rh", "OH*": "O to 3 Rh", "cyclo[CH(O)CHCHCHCHCH]*": "O to 1 Rh; C to 1 Rh (×5)"}, "along_the_path": {"before": {"eV_against_the_top_on_the_structures_mesh": -1.22, "parting_C12–H13_Å": 1.1, "forming_H13–O15_Å": 2.59, "bonded": "O to 2 Rh; C to 1 Rh (×4); O to 3 Rh"}, "top": {"eV_against_the_top_on_the_structures_mesh": 0.0, "parting_C12–H13_Å": 1.38, "forming_H13–O15_Å": 1.23, "bonded": "O to 2 Rh (×2); C to 1 Rh (×4)"}, "after": {"eV_against_the_top_on_the_structures_mesh": -0.65, "parting_C12–H13_Å": 2.15, "forming_H13–O15_Å": 0.98, "bonded": "O to 2 Rh (×2); C to 1 Rh (×3)"}}, "at_the_top": {"bonds_to_the_slab_Å": {"O1–Rh(s)": [2.09, 2.13], "C4–Rh(s)": [2.17], "C6–Rh(s)": [2.2], "C8–Rh(s)": [2.17], "C10–Rh(s)": [2.43], "O15–Rh(s)": [2.01, 2.02]}, "own_bonds_Å": {"O1–C2": 1.48, "C2–C4": 1.51, "C4–C6": 1.42, "C6–C8": 1.47, "C8–C10": 1.42, "C2–C12": 1.51, "C10–C12": 1.44, "C12–H13": 1.38, "H13–O15": 1.23}, "bader_charge_e": -1.1, "bader_charges_e": {"O1": -0.89, "C2": 0.42, "C4": -0.08, "C6": -0.09, "C8": -0.08, "C10": -0.05, "C12": -0.14, "O15": -0.85}, "work_function_eV": {"clean": 5.43, "with_it": 4.47}, "d_band_centre_of_the_bonded_atoms_when_clean_eV": -1.77, "largest_move_of_a_slab_atom_Å": 0.24, "wavenumbers_cm-1": "1411i 99 117 119 190 267 305 340 351 361 406 460 489 530 540 601 628 728 797 808 825 866 877 901 938 950 978 1075 1131 1141 1210 1238 1248 1271 1306 1355 1382 1399 1446 2917 2985 3016 3027 3038 3065", "structure_Å": "O1 0.00 0.00 1.58; C2 -0.68 -0.75 2.66; H3 -0.60 -0.08 3.54; C4 -2.14 -0.92 2.30; H5 -2.78 -0.09 2.60; C6 -2.74 -2.20 2.17; H7 -3.81 -2.31 2.39; C8 -1.92 -3.42 2.21; H9 -2.43 -4.36 2.44; C10 -0.55 -3.30 2.59; H11 -0.03 -4.21 2.89; C12 0.07 -2.04 2.92; H13 1.25 -2.10 2.20; H14 0.63 -2.07 3.87; O15 2.24 -2.44 1.56; Rh(s) -1.06 1.03 0.05; Rh(s) 0.27 -1.26 -0.07; Rh(s) -2.46 -1.30 0.18; Rh(s) -1.04 -3.65 0.24; Rh(s) 3.01 -1.32 0.07; Rh(s) 1.68 -3.65 0.05"}}, "run_times": ["a search for a fragment's poses with the learned potential PET-MAD (78 atoms): 477 s on 16 vCPUs (Intel Xeon).", "a search for a step's saddles with the learned potential PET-MAD (79 atoms): 1,682 s on 16 vCPUs (AMD EPYC).", "rev-vdW-DF2 search for a saddle and its ends in our DFT code, with the learned potential PET-MAD choosing the steps, 2 runs (79 atoms): 337 to 1,389 s each on 16 vCPUs (AMD EPYC).", "rev-vdW-DF2 relaxation of a slab in our DFT code (64 atoms): 27 s on 16 vCPUs (AMD EPYC).", "rev-vdW-DF2 single point on a slab in our DFT code, with a search for lower electronic states, 3 runs (64 to 79 atoms): 18 to 1,227 s each on 16 vCPUs (AMD EPYC, Intel Xeon).", "r²SCAN+rVV10 single point on a slab in our DFT code, with a search for lower electronic states, 2 runs (64 to 79 atoms): 101 to 164 s each on 16 vCPUs (AMD EPYC).", "optB88-vdW single point on a slab in our DFT code, with a search for lower electronic states, 2 runs (64 to 79 atoms): 40 to 209 s each on 16 vCPUs (AMD EPYC, Intel Xeon).", "RPBE single point on a slab in our DFT code, with a search for lower electronic states, 2 runs (64 to 79 atoms): 29 to 95 s each on 16 vCPUs (AMD EPYC, Intel Xeon).", "searches for saddles and their ends with a learned potential, and not DFT (79 atoms): 10 s on one shared H100.", "rev-vdW-DF2 force constants of an adsorbate by finite differences in our DFT code, 3 runs (79 atoms): 441 to 659 s each on 16 vCPUs (AMD EPYC, Intel Xeon)."]}